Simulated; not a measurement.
{"pair": "Ca–Ru", "atomic_numbers": [20, 44], "series": ["Short-range repulsion between Ca and another atom", "Short-range repulsion between Ru and another atom"], "about": "The energy of two neutral atoms as they're pushed together, over that of the separate atoms in the same method. It sets how an ion scatters and slows in plasma etching, sputtering and implantation. Each value is that of the lowest electronic state found with the nuclei at rest. A real collision can be too fast to stay in that state, and can eject electrons, and in a solid the neighbours change the last few eV.", "method": "All-electron calculations in PySCF, spin-unrestricted, with scalar relativity (spin-free X2C), Gaussian nuclei, density fitting and no spin–orbit coupling. The basis is Dyall's uncontracted all-electron triple-zeta one, to which we added even-tempered diffuse functions, and d and f functions in its gaps. It has no counterpoise correction. Of the functionals, r²SCAN is the main one, and only ωB97M-V has a term for dispersion.", "search": "At each distance r²SCAN searched the spins and the numbers of filled σ, π, δ and φ orbitals, in the like double-zeta basis, with real orbitals and the symmetry C2v. It moved one electron at a time, tried the neighbouring distances' configurations and orbitals, and tried opposite spins on the two atoms. The other methods ranked up to twelve of its configurations within 2 eV of its lowest, in that basis. Its own lowest few and each of theirs were then run in the triple-zeta basis, where each method gives its lowest. They all start from r²SCAN's orbitals, so they can miss a state that it puts higher or lacks, as where Hartree–Fock would part the two spins further, or slide into another of the same symmetry. No solution's stability was tested, so one may be a saddle point, and too high. For each free atom, up to eight within 2 eV were run in every method. A d-block atom was also run from every high-spin filling of its s and d orbitals, and of their hybrids. Under about 100 eV, Hartree–Fock then made a like search of its own for the pair, and gives the lower of its two results. MP2 and CCSD(T) weren't run on that search's states.", "correlated_methods": "CCSD(T) is unrestricted MP2 in the triple-zeta basis, plus the difference between CCSD(T) and MP2 in the double-zeta one, without its highest empty orbitals. For the pair it's the lowest over the configurations that are lowest in r²SCAN, ωB97M-V or MP2. A run with an amplitude over 0.6 has broken down, and isn't counted, for the pair or for an atom. CCSD(T) also needs the same Hartree–Fock determinant in both bases. So under 100 eV it isn't given where a jump in the difference between their MP2 correlation energies suggests otherwise, as at about 0.2% of points. MP2 and CCSD(T) correlate the outer 26 of the 64 electrons, and are given only at distances where a gap still lies between those and the rest. In MP2 tests of four heavy pairs that freeze shallow shells, that raised the repulsion by up to 4% at 20 to 110 eV, and by up to 16% at a few eV.", "formulas": "ZBL, Kr–C and Molière aren't calculations of this pair. They're the general screened Coulomb formulas that simulators of sputtering and implantation use, with the last two on Firsov's screening length, as in SDTrimSP's manual (Mutzke et al., report IPP 2019-02).", "numerical_checks": "A sample of 89 pairs was searched again, about twice as widely. Atoms with open d shells are the hardest to search, and there is one such atom in 39 of those pairs, and two in 14. Of the sample's 1845 distances, the second search was over 0.05 eV lower at 5 (at worst by 0.08 eV, for Mg–La at 2.2 Å, or 4% of its energy of 2.11 eV), and the first at 4 (at worst by 0.12 eV, for Br–Zr at 2 Å, or 7.1% of its energy of -1.67 eV). At 24 test geometries of 12 pairs, a much finer grid, exact integrals on the same density, and dropping fewer nearly dependent functions each moved r²SCAN's repulsion by at most 0.004 eV, and at most 0.7%.", "lab_check": "This sort of pair hasn't been checked against measurements, which we have only for pairs of noble gases. Pairs of noble gases missed our check against 26 curves of 14 pairs, which were fitted to the scattering of fast beams between 1954 and 1974, and mostly come from one review (Leonas, Sov. Phys. Usp. 15, 266 (1973)). At the middles of those curves, from 0.4 to 78 eV, r²SCAN's closest approach is off by a mean 5.4% (the mark was 5%, the signed mean is +3.7% and the worst 13%), CCSD(T)'s by 5.4% and the ZBL formula's by 9.7%. In its changes between pairs, of a mean 0.61 Å, r²SCAN is off by 21% (the mark was a third), with the right sign in 219 of the 222 over 0.1 Å.", "doubts": ["Some of these results are doubtful; see the notes after them."], "free_atoms_in_r²SCAN": {"Ca": {"spin": 0, "highest_filled_level_eV": -3.83}, "Ru": {"spin": 4, "highest_filled_level_eV": -4.29}}, "energies_eV": [{"distance_Å": 0.25, "r²SCAN": 9225.4, "LDA": 9203.5, "PBE0": 9221.4, "ωB97M-V": 9226.6, "Hartree–Fock": 9238.6, "ZBL": 9293.5, "Kr–C": 9154.7, "Molière": 9147.3}, {"distance_Å": 0.3, "r²SCAN": 6143.1, "LDA": 6123.4, "PBE0": 6140.2, "ωB97M-V": 6144.7, "Hartree–Fock": 6158.4, "MP2": 6152.3, "CCSD(T)": 6153.7, "ZBL": 6033.8, "Kr–C": 5985.8, "Molière": 6189.0}, {"distance_Å": 0.35, "r²SCAN": 4181.0, "LDA": 4165.9, "PBE0": 4178.9, "ωB97M-V": 4182.1, "Hartree–Fock": 4192.0, "MP2": 4187.0, "CCSD(T)": 4188.2, "ZBL": 4088.4, "Kr–C": 4075.4, "Molière": 4382.5}, {"distance_Å": 0.4, "r²SCAN": 2903.2, "LDA": 2890.8, "PBE0": 2901.8, "ωB97M-V": 2904.1, "Hartree–Fock": 2912.6, "MP2": 2906.8, "CCSD(T)": 2908.1, "ZBL": 2864.3, "Kr–C": 2861.6, "Molière": 3204.7}, {"distance_Å": 0.45, "r²SCAN": 2086.2, "LDA": 2075.4, "PBE0": 2085.2, "ωB97M-V": 2086.8, "Hartree–Fock": 2095.0, "MP2": 2088.1, "CCSD(T)": 2089.8, "ZBL": 2061.3, "Kr–C": 2059.6, "Molière": 2398.3}, {"distance_Å": 0.5, "r²SCAN": 1537.6, "LDA": 1527.8, "PBE0": 1536.9, "ωB97M-V": 1538.3, "Hartree–Fock": 1546.2, "MP2": 1539.3, "CCSD(T)": 1541.0, "ZBL": 1516.4, "Kr–C": 1513.1, "Molière": 1826.0}, {"distance_Å": 0.6, "r²SCAN": 883.4, "LDA": 875.7, "PBE0": 883.1, "ωB97M-V": 884.4, "Hartree–Fock": 891.6, "MP2": 885.3, "CCSD(T)": 886.8, "ZBL": 864.3, "Kr–C": 858.2, "Molière": 1097.5}, {"distance_Å": 0.7, "r²SCAN": 522.9, "LDA": 516.7, "PBE0": 523.0, "ωB97M-V": 524.0, "Hartree–Fock": 531.2, "MP2": 524.2, "CCSD(T)": 525.8, "ZBL": 519.0, "Kr–C": 512.5, "Molière": 681.8}, {"distance_Å": 0.8, "r²SCAN": 303.0, "LDA": 298.0, "PBE0": 303.3, "ωB97M-V": 304.2, "Hartree–Fock": 311.0, "MP2": 303.2, "CCSD(T)": 305.3, "ZBL": 323.9, "Kr–C": 318.3, "Molière": 433.2}, {"distance_Å": 0.9, "r²SCAN": 178.2, "LDA": 174.1, "PBE0": 178.7, "ωB97M-V": 179.5, "Hartree–Fock": 186.4, "MP2": 177.6, "CCSD(T)": 180.2, "ZBL": 208.4, "Kr–C": 203.5, "Molière": 279.9}, {"distance_Å": 1.0, "r²SCAN": 107.4, "LDA": 103.8, "PBE0": 107.9, "ωB97M-V": 108.6, "Hartree–Fock": 115.5, "MP2": 106.6, "CCSD(T)": 109.3, "ZBL": 137.3, "Kr–C": 133.1, "Molière": 183.1}, {"distance_Å": 1.1, "r²SCAN": 65.61, "LDA": 62.38, "PBE0": 66.17, "ωB97M-V": 66.83, "Hartree–Fock": 73.63, "MP2": 64.91, "CCSD(T)": 67.46, "ZBL": 92.43, "Kr–C": 88.59, "Molière": 121.0}, {"distance_Å": 1.2, "r²SCAN": 39.86, "LDA": 36.87, "PBE0": 40.41, "ωB97M-V": 41.01, "Hartree–Fock": 47.71, "MP2": 39.09, "CCSD(T)": 41.59, "ZBL": 63.36, "Kr–C": 59.75, "Molière": 80.65}, {"distance_Å": 1.3, "r²SCAN": 23.53, "LDA": 20.72, "PBE0": 24.07, "ωB97M-V": 24.59, "Hartree–Fock": 31.16, "MP2": 22.61, "CCSD(T)": 25.1, "ZBL": 44.16, "Kr–C": 40.73, "Molière": 54.13}, {"distance_Å": 1.4, "r²SCAN": 13.16, "LDA": 10.51, "PBE0": 13.71, "ωB97M-V": 14.14, "Hartree–Fock": 20.55, "MP2": 12.12, "CCSD(T)": 14.57, "ZBL": 31.25, "Kr–C": 27.99, "Molière": 36.54}, {"distance_Å": 1.5, "r²SCAN": 6.739, "LDA": 4.237, "PBE0": 7.311, "ωB97M-V": 7.656, "Hartree–Fock": 13.91, "MP2": 5.622, "CCSD(T)": 8.015, "ZBL": 22.42, "Kr–C": 19.37, "Molière": 24.8}, {"distance_Å": 1.6, "r²SCAN": 2.951, "LDA": 0.581, "PBE0": 3.558, "ωB97M-V": 3.826, "Hartree–Fock": 9.543, "MP2": 1.827, "CCSD(T)": 4.119, "ZBL": 16.3, "Kr–C": 13.48, "Molière": 16.9}, {"distance_Å": 1.8, "r²SCAN": -0.361, "LDA": -2.236, "PBE0": 0.346, "ωB97M-V": 0.717, "Hartree–Fock": 5.071, "MP2": -0.712, "CCSD(T)": 0.943, "ZBL": 8.912, "Kr–C": 6.619, "Molière": 7.943}, {"distance_Å": 2.0, "r²SCAN": -1.405, "LDA": -2.967, "PBE0": -0.705, "ωB97M-V": -0.423, "Hartree–Fock": 2.97, "MP2": -0.695, "CCSD(T)": -0.32, "ZBL": 5.067, "Kr–C": 3.295, "Molière": 3.779}], "closest_approach": {"about": "The turning point of a head-on collision with that energy in the centre-of-mass frame, by interpolating each method's energies.", "values": [{"energy_eV": 1, "distance_Å": {"r²SCAN": 1.689, "LDA": 1.584, "PBE0": 1.736, "ωB97M-V": 1.771, "MP2": 1.633, "CCSD(T)": 1.794, "ZBL": 2.639, "Kr–C": 2.349, "Molière": 2.365}, "formulas'_errors_in_%_of_r²SCAN's_distance": {"ZBL": 56.3, "Kr–C": 39.1, "Molière": 40.0}, "of_the_methods_but_Hartree–Fock": {"spread_in_%_of_r²SCAN's_distance": 12.5, "against_ZBL": "all stop the atoms closer together"}}, {"energy_eV": 3, "distance_Å": {"r²SCAN": 1.598, "LDA": 1.527, "PBE0": 1.622, "ωB97M-V": 1.635, "Hartree–Fock": 1.996, "MP2": 1.561, "CCSD(T)": 1.649, "ZBL": 2.197, "Kr–C": 2.027, "Molière": 2.063}, "formulas'_errors_in_%_of_r²SCAN's_distance": {"ZBL": 37.4, "Kr–C": 26.8, "Molière": 29.1}, "of_the_methods_but_Hartree–Fock": {"spread_in_%_of_r²SCAN's_distance": 7.6, "against_ZBL": "all stop the atoms closer together"}}, {"energy_eV": 10, "distance_Å": {"r²SCAN": 1.443, "LDA": 1.407, "PBE0": 1.452, "ωB97M-V": 1.458, "Hartree–Fock": 1.587, "MP2": 1.427, "CCSD(T)": 1.464, "ZBL": 1.761, "Kr–C": 1.683, "Molière": 1.739}, "formulas'_errors_in_%_of_r²SCAN's_distance": {"ZBL": 22.0, "Kr–C": 16.7, "Molière": 20.5}, "of_the_methods_but_Hartree–Fock": {"spread_in_%_of_r²SCAN's_distance": 4.0, "against_ZBL": "all stop the atoms closer together"}}, {"energy_eV": 30, "distance_Å": {"r²SCAN": 1.255, "LDA": 1.237, "PBE0": 1.258, "ωB97M-V": 1.262, "Hartree–Fock": 1.309, "MP2": 1.25, "CCSD(T)": 1.265, "ZBL": 1.412, "Kr–C": 1.381, "Molière": 1.451}, "formulas'_errors_in_%_of_r²SCAN's_distance": {"ZBL": 12.5, "Kr–C": 10.1, "Molière": 15.6}, "of_the_methods_but_Hartree–Fock": {"spread_in_%_of_r²SCAN's_distance": 2.3, "against_ZBL": "all stop the atoms closer together"}}, {"energy_eV": 100, "distance_Å": {"r²SCAN": 1.014, "LDA": 1.007, "PBE0": 1.015, "ωB97M-V": 1.017, "Hartree–Fock": 1.031, "MP2": 1.013, "CCSD(T)": 1.018, "ZBL": 1.08, "Kr–C": 1.07, "Molière": 1.147}, "formulas'_errors_in_%_of_r²SCAN's_distance": {"ZBL": 6.4, "Kr–C": 5.5, "Molière": 13.1}, "of_the_methods_but_Hartree–Fock": {"spread_in_%_of_r²SCAN's_distance": 1.1, "against_ZBL": "all stop the atoms closer together"}}, {"energy_eV": 300, "distance_Å": {"r²SCAN": 0.802, "LDA": 0.799, "PBE0": 0.802, "ωB97M-V": 0.803, "Hartree–Fock": 0.807, "MP2": 0.802, "CCSD(T)": 0.803, "ZBL": 0.817, "Kr–C": 0.813, "Molière": 0.884}, "formulas'_errors_in_%_of_r²SCAN's_distance": {"ZBL": 1.9, "Kr–C": 1.4, "Molière": 10.2}, "of_the_methods_but_Hartree–Fock": {"spread_in_%_of_r²SCAN's_distance": 0.6, "against_ZBL": "all stop the atoms closer together"}}, {"energy_eV": 1000, "distance_Å": {"r²SCAN": 0.577, "LDA": 0.575, "PBE0": 0.577, "ωB97M-V": 0.577, "Hartree–Fock": 0.578, "MP2": 0.577, "CCSD(T)": 0.578, "ZBL": 0.573, "Kr–C": 0.572, "Molière": 0.619}, "formulas'_errors_in_%_of_r²SCAN's_distance": {"ZBL": -0.7, "Kr–C": -0.9, "Molière": 7.3}, "of_the_methods_but_Hartree–Fock": {"spread_in_%_of_r²SCAN's_distance": 0.4, "against_ZBL": "all stop the atoms farther apart"}}, {"energy_eV": 3000, "distance_Å": {"r²SCAN": 0.3953, "LDA": 0.3947, "PBE0": 0.3952, "ωB97M-V": 0.3953, "Hartree–Fock": 0.3957, "MP2": 0.3955, "CCSD(T)": 0.3955, "ZBL": 0.3933, "Kr–C": 0.3931, "Molière": 0.4111}, "formulas'_errors_in_%_of_r²SCAN's_distance": {"ZBL": -0.5, "Kr–C": -0.6, "Molière": 4.0}, "of_the_methods_but_Hartree–Fock": {"spread_in_%_of_r²SCAN's_distance": 0.2, "against_ZBL": "all stop the atoms farther apart"}}]}, "momentum_transfer_cross_section": {"about": "The classical scattering integral of 1 − cos θ over the impact area, at that energy in the centre-of-mass frame, by our own quadrature. A calculated curve counts only where it's positive, so the pair's attraction is left out. The nuclear stopping is the energy that the moving atom loses to one at rest, integrated over the impact area, and so is that area times half its loss in a head-on collision. It's for the elements' mean masses, and leaves out electronic stopping.", "values": [{"energy_eV": 100, "area_Å²": {"r²SCAN": 3.73, "LDA": 3.68, "PBE0": 3.74, "ωB97M-V": 3.75, "MP2": 3.72, "CCSD(T)": 3.76, "ZBL": 4.31, "Kr–C": 4.22, "Molière": 4.78}, "formulas'_errors_in_%_of_r²SCAN's_area": {"ZBL": 15.7, "Kr–C": 13.1, "Molière": 28.1}, "nuclear_stopping": {"Ca on Ru": {"energy_in_the_laboratory_eV": 140, "eV_Å²": {"r²SCAN": 212.0, "ZBL": 245.0}}, "Ru on Ca": {"energy_in_the_laboratory_eV": 352, "eV_Å²": {"r²SCAN": 534.0, "ZBL": 618.0}}}}, {"energy_eV": 300, "area_Å²": {"r²SCAN": 2.38, "LDA": 2.37, "PBE0": 2.38, "ωB97M-V": 2.39, "MP2": 2.38, "CCSD(T)": 2.39, "ZBL": 2.54, "Kr–C": 2.52, "Molière": 2.95}, "formulas'_errors_in_%_of_r²SCAN's_area": {"ZBL": 6.7, "Kr–C": 5.7, "Molière": 23.8}, "nuclear_stopping": {"Ca on Ru": {"energy_in_the_laboratory_eV": 419, "eV_Å²": {"r²SCAN": 406.0, "ZBL": 433.0}}, "Ru on Ca": {"energy_in_the_laboratory_eV": 1057, "eV_Å²": {"r²SCAN": 1020.0, "ZBL": 1090.0}}}}, {"energy_eV": 1000, "area_Å²": {"r²SCAN": 1.32, "LDA": 1.31, "PBE0": 1.32, "ωB97M-V": 1.32, "MP2": 1.32, "CCSD(T)": 1.32, "ZBL": 1.31, "Kr–C": 1.3, "Molière": 1.54}, "formulas'_errors_in_%_of_r²SCAN's_area": {"ZBL": -1.0, "Kr–C": -1.5, "Molière": 16.7}, "nuclear_stopping": {"Ca on Ru": {"energy_in_the_laboratory_eV": 1397, "eV_Å²": {"r²SCAN": 749.0, "ZBL": 741.0}}, "Ru on Ca": {"energy_in_the_laboratory_eV": 3522, "eV_Å²": {"r²SCAN": 1890.0, "ZBL": 1870.0}}}}, {"energy_eV": 3000, "area_Å²": {"r²SCAN": 0.655, "LDA": 0.652, "PBE0": 0.654, "ωB97M-V": 0.655, "MP2": 0.656, "CCSD(T)": 0.656, "ZBL": 0.645, "Kr–C": 0.644, "Molière": 0.733}, "formulas'_errors_in_%_of_r²SCAN's_area": {"ZBL": -1.5, "Kr–C": -1.6, "Molière": 12.0}, "nuclear_stopping": {"Ca on Ru": {"energy_in_the_laboratory_eV": 4190, "eV_Å²": {"r²SCAN": 1120.0, "ZBL": 1100.0}}, "Ru on Ca": {"energy_in_the_laboratory_eV": 10565, "eV_Å²": {"r²SCAN": 2810.0, "ZBL": 2770.0}}}}]}, "electronic_states": {"about": "In r²SCAN. The screening is the energy as a share of the bare nuclei's repulsion. The spin is the excess of electrons with one spin over those with the other, or 2S. Where S² is well over S(S + 1), the determinant mixes several spin states, and its spin needn't be the true ground state's. Other methods' spins are given where their lowest configuration's differs. A dipole is positive if the second atom's end is. The next configuration's energy is over the lowest's, and is given only where one that was run lies within 1 eV. It has to differ in its numbers of σ, π, δ or φ electrons, or of doubly filled orbitals.", "values": [{"distance_Å": 0.25, "screening": 0.182, "electrons": "26 σ, 26 π, 12 δ", "spin": 2, "S²": 2.06, "highest_filled_level_eV": -5.59, "dipole_D": 0.92, "next_configuration_eV": 0.46, "starts_tried": 14}, {"distance_Å": 0.3, "screening": 0.145, "electrons": "25 σ, 27 π, 12 δ", "spin": 2, "S²": 2.01, "highest_filled_level_eV": -5.26, "dipole_D": 0.74, "next_configuration_eV": 0.11, "starts_tried": 21}, {"distance_Å": 0.35, "screening": 0.115, "electrons": "27 σ, 27 π, 10 δ", "spin": 4, "S²": 6.01, "highest_filled_level_eV": -5.23, "dipole_D": -1.36, "next_configuration_eV": 0.86, "starts_tried": 26}, {"distance_Å": 0.4, "screening": 0.0916, "electrons": "27 σ, 28 π, 9 δ", "spin": 2, "S²": 2.01, "highest_filled_level_eV": -5.79, "dipole_D": -1.67, "starts_tried": 22}, {"distance_Å": 0.45, "screening": 0.0741, "electrons": "28 σ, 28 π, 8 δ", "spin": 0, "S²": 0.0, "highest_filled_level_eV": -4.48, "dipole_D": -3.99, "starts_tried": 10}, {"distance_Å": 0.5, "screening": 0.0607, "electrons": "28 σ, 28 π, 8 δ", "spin": 0, "S²": 0.0, "highest_filled_level_eV": -3.59, "dipole_D": -4.63, "starts_tried": 9}, {"distance_Å": 0.6, "screening": 0.0418, "electrons": "28 σ, 28 π, 8 δ", "spin": 0, "S²": 0.0, "highest_filled_level_eV": -3.54, "dipole_D": -2.97, "starts_tried": 8}, {"distance_Å": 0.7, "screening": 0.0289, "electrons": "28 σ, 28 π, 8 δ", "spin": 0, "S²": 0.0, "highest_filled_level_eV": -3.37, "dipole_D": -2.5, "starts_tried": 8}, {"distance_Å": 0.8, "screening": 0.0191, "electrons": "28 σ, 28 π, 8 δ", "spin": 0, "S²": 0.0, "highest_filled_level_eV": -4.15, "dipole_D": -1.47, "starts_tried": 6}, {"distance_Å": 0.9, "screening": 0.0127, "electrons": "28 σ, 28 π, 8 δ", "spin": 0, "S²": 0.0, "highest_filled_level_eV": -5.01, "dipole_D": 0.4, "starts_tried": 6}, {"distance_Å": 1.0, "screening": 0.00848, "electrons": "28 σ, 28 π, 8 δ", "spin": 0, "S²": 0.0, "highest_filled_level_eV": -5.74, "dipole_D": 1.39, "starts_tried": 5}, {"distance_Å": 1.1, "screening": 0.0057, "electrons": "28 σ, 28 π, 8 δ", "spin": 0, "S²": 0.0, "highest_filled_level_eV": -5.82, "dipole_D": 1.41, "starts_tried": 5}, {"distance_Å": 1.2, "screening": 0.00377, "electrons": "28 σ, 28 π, 8 δ", "spin": 0, "S²": 0.0, "highest_filled_level_eV": -5.43, "dipole_D": 0.89, "starts_tried": 5}, {"distance_Å": 1.3, "screening": 0.00241, "electrons": "28 σ, 28 π, 8 δ", "spin": 0, "S²": 0.0, "highest_filled_level_eV": -4.5, "dipole_D": 0.14, "starts_tried": 11}, {"distance_Å": 1.4, "screening": 0.00145, "electrons": "28 σ, 28 π, 8 δ", "spin": 0, "S²": 0.0, "highest_filled_level_eV": -3.74, "dipole_D": -0.68, "starts_tried": 15}, {"distance_Å": 1.5, "screening": 0.000798, "electrons": "28 σ, 28 π, 8 δ", "spin": 0, "S²": 0.0, "highest_filled_level_eV": -3.2, "dipole_D": -1.48, "starts_tried": 15}, {"distance_Å": 1.6, "screening": 0.000373, "electrons": "28 σ, 28 π, 8 δ", "spin": 0, "S²": 0.0, "highest_filled_level_eV": -2.8, "dipole_D": -2.24, "spin_in_other_methods": {"Hartree–Fock": 2}, "next_configuration_eV": 0.72, "starts_tried": 16}, {"distance_Å": 1.8, "screening": -5.13e-05, "electrons": "29 σ, 28 π, 7 δ", "spin": 2, "S²": 2.01, "highest_filled_level_eV": -3.35, "dipole_D": -4.53, "spin_in_other_methods": {"LDA": 0, "MP2": 0}, "next_configuration_eV": 0.3, "starts_tried": 17}, {"distance_Å": 2.0, "screening": -0.000222, "electrons": "29 σ, 28 π, 7 δ", "spin": 2, "S²": 2.03, "highest_filled_level_eV": -3.68, "dipole_D": -4.48, "next_configuration_eV": 0.62, "starts_tried": 19}]}, "convergence_with_the_basis": [{"distance_Å": 0.4, "r²SCAN_eV": {"double_zeta": 2929.7, "triple_zeta": 2903.2, "quadruple_zeta": 2900.2}, "triple_over_quadruple_in_%": 0.1}, {"distance_Å": 0.8, "r²SCAN_eV": {"double_zeta": 310.4, "triple_zeta": 303.0, "quadruple_zeta": 302.4}, "triple_over_quadruple_in_%": 0.2}, {"distance_Å": 1.3, "r²SCAN_eV": {"double_zeta": 24.96, "triple_zeta": 23.53, "quadruple_zeta": 23.36}, "triple_over_quadruple_in_%": 0.7}, {"distance_Å": 1.6, "r²SCAN_eV": {"double_zeta": 3.57, "triple_zeta": 2.951, "quadruple_zeta": 2.898}, "triple_over_quadruple_in_%": 1.8}], "against_VASP": {"about": "How close VASP's PAW files can come. These are other runs than those above: r²SCAN without spin and with Fermi smearing of 0.3 eV, for the pair and its atoms, so that both codes treat spin and occupations alike. The values are free energies. VASP had its PBE-made files, a cubic box of 11 Å and the stated cutoff. Its error is against PySCF with all electrons, and includes those of its frozen cores, its overlapping spheres, its cutoff and its box, and that of PySCF's basis. The box's reached 3.5% in tests with Cs, at 3 eV. VASP's error is given as a percentage only where the all-electron repulsion is over 3 eV. A null is a run that didn't converge or finish, as VASP's may not where its spheres overlap far.", "values": [{"distance_Å": 0.9, "all_electrons_eV": 176.9, "VASP_eV": {"Ca_pv and Ru at 400 eV": 61.69, "Ca_sv and Ru_pv at 400 eV": 183.8, "Ca_sv_GW and Ru_sv_GW at 900 eV": 219.8}, "error_in_%": {"Ca_pv and Ru at 400 eV": -65.1, "Ca_sv and Ru_pv at 400 eV": 3.9, "Ca_sv_GW and Ru_sv_GW at 900 eV": 24.3}}, {"distance_Å": 1.0, "all_electrons_eV": 106.1, "VASP_eV": {"Ca_pv and Ru at 400 eV": 31.29, "Ca_sv and Ru_pv at 400 eV": 118.8, "Ca_sv_GW and Ru_sv_GW at 900 eV": 132.4}, "error_in_%": {"Ca_pv and Ru at 400 eV": -70.5, "Ca_sv and Ru_pv at 400 eV": 12.0, "Ca_sv_GW and Ru_sv_GW at 900 eV": 24.8}}, {"distance_Å": 1.1, "all_electrons_eV": 64.28, "VASP_eV": {"Ca_pv and Ru at 400 eV": 15.0, "Ca_sv and Ru_pv at 400 eV": 79.58, "Ca_sv_GW and Ru_sv_GW at 900 eV": 77.69}, "error_in_%": {"Ca_pv and Ru at 400 eV": -76.7, "Ca_sv and Ru_pv at 400 eV": 23.8, "Ca_sv_GW and Ru_sv_GW at 900 eV": 20.9}}, {"distance_Å": 1.2, "all_electrons_eV": 38.52, "VASP_eV": {"Ca_pv and Ru at 400 eV": 6.684, "Ca_sv and Ru_pv at 400 eV": 51.04, "Ca_sv_GW and Ru_sv_GW at 900 eV": 44.41}, "error_in_%": {"Ca_pv and Ru at 400 eV": -82.6, "Ca_sv and Ru_pv at 400 eV": 32.5, "Ca_sv_GW and Ru_sv_GW at 900 eV": 15.3}}, {"distance_Å": 1.3, "all_electrons_eV": 22.19, "VASP_eV": {"Ca_pv and Ru at 400 eV": 2.449, "Ca_sv and Ru_pv at 400 eV": 29.69, "Ca_sv_GW and Ru_sv_GW at 900 eV": 24.54}, "error_in_%": {"Ca_pv and Ru at 400 eV": -89.0, "Ca_sv and Ru_pv at 400 eV": 33.8, "Ca_sv_GW and Ru_sv_GW at 900 eV": 10.6}}, {"distance_Å": 1.4, "all_electrons_eV": 11.8, "VASP_eV": {"Ca_pv and Ru at 400 eV": 0.281, "Ca_sv and Ru_pv at 400 eV": 15.69, "Ca_sv_GW and Ru_sv_GW at 900 eV": 12.64}, "error_in_%": {"Ca_pv and Ru at 400 eV": -97.6, "Ca_sv and Ru_pv at 400 eV": 33.0, "Ca_sv_GW and Ru_sv_GW at 900 eV": 7.1}}, {"distance_Å": 1.5, "all_electrons_eV": 5.328, "VASP_eV": {"Ca_pv and Ru at 400 eV": -0.849, "Ca_sv and Ru_pv at 400 eV": 7.333, "Ca_sv_GW and Ru_sv_GW at 900 eV": 5.563}, "error_in_%": {"Ca_pv and Ru at 400 eV": -115.9, "Ca_sv and Ru_pv at 400 eV": 37.6, "Ca_sv_GW and Ru_sv_GW at 900 eV": 4.4}}, {"distance_Å": 1.6, "all_electrons_eV": 1.452, "VASP_eV": {"Ca_pv and Ru at 400 eV": -1.501, "Ca_sv and Ru_pv at 400 eV": 2.596, "Ca_sv_GW and Ru_sv_GW at 900 eV": 1.482}}, {"distance_Å": 1.8, "all_electrons_eV": -1.918, "VASP_eV": {"Ca_pv and Ru at 400 eV": -2.238, "Ca_sv and Ru_pv at 400 eV": -1.425, "Ca_sv_GW and Ru_sv_GW at 900 eV": -1.947}}, {"distance_Å": 2.0, "all_electrons_eV": -2.741, "VASP_eV": {"Ca_pv and Ru at 400 eV": -2.571, "Ca_sv and Ru_pv at 400 eV": -2.541, "Ca_sv_GW and Ru_sv_GW at 900 eV": -2.768}}, {"distance_Å": 2.2, "all_electrons_eV": -2.883, "VASP_eV": {"Ca_pv and Ru at 400 eV": -2.718, "Ca_sv and Ru_pv at 400 eV": -2.813, "Ca_sv_GW and Ru_sv_GW at 900 eV": -2.908}}]}, "notes_on_the_results": {"doubts": ["At 2 Å a coupled-cluster amplitude is over 0.25, so one determinant describes the pair poorly, and MP2 and CCSD(T) are less sure there.", "At 1.4, 1.5, 1.6, 1.8 Å MP2 is over 1.5 eV and over 10% from CCSD(T), so its second order isn't enough there."]}, "run_times": ["a free atom's levels in PySCF, in r²SCAN and then Hartree–Fock, to choose its frozen core, 2 runs (1 atoms): 3 to 31 s each on 16 vCPUs (AMD EPYC).", "all-electron runs of a free atom in PySCF: a search of its configurations in r²SCAN, and then LDA, PBE0, ωB97M-V, Hartree–Fock, MP2 and CCSD(T), 2 runs (1 atoms): 25 to 129 s each on 16 vCPUs (AMD EPYC).", "all-electron runs of the pair at each distance in PySCF: a search of its configurations in r²SCAN, and then LDA, PBE0, ωB97M-V, Hartree–Fock, MP2 and CCSD(T) (2 atoms): 2,384 s on 32 vCPUs (AMD EPYC).", "a search of the pair's configurations, in all-electron Hartree–Fock in PySCF (2 atoms): 982 s on 16 vCPUs (Intel Xeon).", "all-electron runs of a free atom in PySCF, from each high-spin filling of its s and d orbitals: r²SCAN, LDA, PBE0, ωB97M-V, Hartree–Fock, MP2 and CCSD(T) (1 atoms): 512 s on 16 vCPUs (AMD EPYC).", "all-electron r²SCAN single points without spin in PySCF, of the pair and its atoms (2 atoms): 149 s on 16 vCPUs (AMD EPYC)."]}